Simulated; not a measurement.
{"formula": "Ba6SbP2Cl3", "space_group": "C2/m", "property": "Mössbauer parameters", "of": {"nucleus": "121Sb"}, "method": {"name": "r²SCAN+rVV10", "program": "dft", "known_error": "In our tests its isomer shifts missed 16 measured ones by 0.5 mm/s on average, and its quadrupole couplings missed 83 measured ones of various elements, three of them Sb's, by 10% in the median."}, "notes": ["The parameters are for atoms at rest. Velocities are for the γ ray of 37.13 keV. The coupling is eQVzz, for the ground level's tabulated quadrupole moment Q of −543 mb (Stone, IAEA, INDC(NDS)-0833, 2021).", "The isomer shift is against InSb, from the density at the nucleus by a straight line that is fitted to the measured shifts of 16 sites. In our tests that line put InSb itself at +0.47 mm/s, and not at zero. How well it ranks similar crystals hasn't been tested.", "Spin–orbit coupling is left out, which can move the gradients at and beside Sb. In our tests it moved some heavy elements' by next to nothing, and Bi's in Bi₂Se₃ by over half.", "The remaining notes are on the crystal's structure and ground state.", "Without spin–orbit coupling, a narrow gap in r²SCAN+rVV10 of a compound of Sb, Te, Hg or Tl can be too wide as well as too narrow."], "structure": {"cell": {"a": 20.226, "b": 4.746, "c": 9.246, "beta": 100.68}, "sites": [["Ba", "4i", 0.168, 0, 0.1067], ["Ba", "4i", 0.1728, 0, 0.5734], ["Ba", "4i", 0.4925, 0, 0.7439], ["Sb", "2a", 0, 0, 0], ["P", "4i", 0.3323, 0, 0.6601], ["Cl", "2c", 0, 0, 0.5], ["Cl", "4i", 0.3325, 0, 0.1653]], "relaxed_in": "r²SCAN+rVV10", "starting_structure": "a calculated one from the Alexandria database"}, "values": {"sites": {"Sb": {"isomer_shift_mm_per_s": 1.15, "quadrupole_coupling_mm_per_s": -2.65, "Vzz_1e21_V_per_m2": 6.04, "asymmetry": 0.21, "Vzz_axis": "at 58° to its shortest bond (to Ba)"}}}, "ground_state": {"method": "r²SCAN+rVV10", "program": "dft", "energy_above_hull_meV_per_atom": 37, "magnetic_order": "none"}, "notes_on_the_results": {"notes": ["By Löwdin's projections, Sb's valence shell holds 1.49 s and 4.01 p electrons, of which the p orbital along the axis of Vzz holds 1.35 electrons, and the two across it 1.33 each on average. These counts move charge from anions to cations, so they compare only between sites with like neighbours, and to about 0.03 electron. In our tests an imbalance of under 0.2 electron followed the gradient poorly. In a few test crystals an s electron was worth about −19 mm/s of shift, and a p electron +1."]}, "run_times": {"this_property": ["r²SCAN+rVV10 single point with electric field gradients (12 atoms, 96 k-points): 13 s on 16 vCPUs (Intel Xeon).", "r²SCAN+rVV10 single point (12 atoms, 96 k-points): 23 s on 16 vCPUs (Intel Xeon).", "Together these used 9.6 vCPU-minutes."]}}